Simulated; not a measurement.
{"formula": "KCeVO5", "space_group": "C2/c", "property": "electric field gradients and quadrupole couplings", "method": {"name": "r²SCAN", "program": "dft", "known_error": "In our tests on 74 crystals, 83 quadrupole couplings of various elements lay typically 10% from the measured ones, and within 25% four times in five, though small ones can be far off."}, "notes": ["The gradients are for atoms at rest. Vzz is the tensor's principal value of largest size. A coupling is the size of eQVzz/h, for the isotope's tabulated quadrupole moment Q (Stone, IAEA, INDC(NDS)-0833, 2021). A site's number counts its element's sites in the structure's order.", "Spin–orbit coupling is left out, which can move the gradients at and beside Ce. In our tests it moved some heavy elements' by next to nothing, and Bi's in Bi₂Se₃ by over half.", "The remaining notes are on the crystal's structure and ground state.", "In our tests on thirteen oxides of pentavalent V, the gap in r²SCAN was from 13% narrower than the measured one to 30% wider, and more often wider."], "caution": "Some of these results are doubtful; see the notes after them.", "values": {"sites": {"K": {"Vzz_1e21_V_per_m2": 2.52, "asymmetry": 0.94, "isotope": "39K", "quadrupole_coupling_size_MHz": 3.68, "highest_NQR_line_MHz": 2.09}, "Ce": {"Vzz_1e21_V_per_m2": -17.7, "asymmetry": 0.64}, "V": {"Vzz_1e21_V_per_m2": 1.04, "asymmetry": 0.91, "Vzz_axis": "at 41° to its shortest bond (to O)", "isotope": "51V", "quadrupole_coupling_size_MHz": 1.31, "highest_NQR_line_MHz": 0.255}, "O1": {"Vzz_1e21_V_per_m2": 1.77, "asymmetry": 0.04, "isotope": "17O", "quadrupole_coupling_size_MHz": 1.1, "highest_NQR_line_MHz": 0.329}, "O2": {"Vzz_1e21_V_per_m2": 1.96, "asymmetry": 0.24, "isotope": "17O", "quadrupole_coupling_size_MHz": 1.21, "highest_NQR_line_MHz": 0.359}, "O3": {"Vzz_1e21_V_per_m2": 2.09, "asymmetry": 0.13, "isotope": "17O", "quadrupole_coupling_size_MHz": 1.3, "highest_NQR_line_MHz": 0.387}}}, "structure": {"cell": {"a": 7.44, "b": 9.875, "c": 7.909, "beta": 113.51}, "sites": [["K", "4e", 0, 0.335, 0.25], ["Ce", "4a", 0, 0, 0], ["V", "4e", 0, 0.6836, 0.25], ["O", "4e", 0, 0.0705, 0.25], ["O", "8f", 0.0931, 0.2157, 0.6261], ["O", "8f", 0.1776, 0.4203, 0.8967]], "relaxed_in": "r²SCAN", "starting_structure": "a calculated one from the Alexandria database"}, "ground_state": {"method": "r²SCAN", "program": "dft", "energy_above_hull_meV_per_atom": 42, "magnetic_order": "none"}, "notes_on_the_results": {"notes": ["By Löwdin's projections, V's d orbitals hold 3.27 electrons, and dxy + dx²−y² − (dxz + dyz)/2 − dz² is 0.00, with z along the axis of Vzz. These counts move charge from anions to cations, so they compare only between sites with like neighbours, and to about 0.03 electron. A positive imbalance makes Vzz more positive, but uneven p orbitals, which aren't counted, often outweigh it.", "Where the asymmetry is near 1, Vzz's sign and axis say little."]}, "run_times": {"this_property": ["r²SCAN single point with electric field gradients (16 atoms, 180 k-points): 20 s on 16 vCPUs (Intel Xeon).", "r²SCAN single point (16 atoms, 180 k-points): 10 s on 16 vCPUs (AMD EPYC).", "Together these used 8.0 vCPU-minutes."]}}